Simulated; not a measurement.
{"material": "amorphous Y₀.₆Ge₀.₄O₁.₇ on GaN", "family": "amorphous insulators on GaN and silicon carbide", "design": {"channel": "GaN", "host": "Y", "guest": "Ge", "share": 0.4, "nitrogen": 0}, "what": "one periodic stack of amorphous Y₀.₆Ge₀.₄O₁.₇ and GaN(0001), with two interfaces", "formula": "Ga120Y24Ge16H18N120O77", "method": "Quenched from the melt with the learned potential PET-MAD, and partly relaxed in r²SCAN with the channel's inner planes held. The barriers use this stack's line-up, HSE06 edges for the channel, and dielectric-dependent PBE0 edges for the vibrating glass. The channel is two mirrored halves, whose backs are capped with hydrogen and face each other across a gap.", "check_against_measurements": {"summary": "Barriers for holes were compared with 18 photoemission values from three groups, mostly of simple oxides on GaN. A change of insulator within one group's values was 0.63 eV off, against 1.03 eV for predicting no change, but among the metal oxides alone it was hardly better than predicting no change. Barriers for electrons failed the same check (1.6 eV off, no better than no change), and oxynitrides, the interface's own dipole and the other properties are unchecked.", "properties": {"barrier for holes": {"bar": "missed, with an error in a change of 0.63 eV, where 0.5 was allowed and predicting no change gives 1.03", "least_change_taken_as_resolved": "0.65 eV"}}, "failed": {"barrier for electrons": "an error in a change of 1.63 eV, against a bar of 0.50 and 1.60 for predicting no change"}}, "known_limit": "Against 12 measured cases on GaN and SiC, ten of this method's conduction edges were within about 0.8 eV, as often high as low. MgO's was about 3 eV too low, and that of an oxide of Al and Ti 1.5 eV too high. So a change in the barrier for electrons between insulators was no better than predicting none.", "caveats": ["By our own rule, a cell is partly crystallised if its cations' strongest Bragg peak is over half a perfect crystal's. Glassy ones have 0.15 to 0.4 of it, and some lie between.", "The hybrid's gaps of these glasses can miss those of real films by about 2 eV either way. Silica's is 9.9 eV against a measured 8.9 (Afanas'ev and Stesmans, 2000), and MgO's barriers on GaN are 2.3 eV for holes and 0.1 for electrons, against a measured 1.2 and 2.8 (Supardan and colleagues, 2019)."], "quench_ps": 13.8, "partly_crystallised": false, "strongest_bragg_peak_of_the_cations": 0.283, "barriers_ev": {"electrons": 1.265, "holes": 1.34}, "r2scan_gap_at_one_k_point_ev": 1.971, "largest_force_left_ev_angstrom": 0.082, "structure_from_learned_potential": {"lattice_angstrom": [[9.567, 5.524, 0.0], [-9.567, 5.524, 0.0], [0.0, 0.0, 46.221]], "sites_fractional": [["Ga", 0.0044, 0.5, 0.6074], ["Ga", 0.1656, 0.8302, 0.6051], ["Ga", 0.0056, 0.0012, 0.608], ["Ga", 0.1685, 0.3325, 0.6097], ["Ga", 0.3343, 0.6637, 0.6104], ["Ga", 0.3401, 0.1721, 0.6072], ["Ga", 0.5095, 0.5048, 0.6066], ["Ga", 0.6688, 0.8373, 0.6071], ["Ga", 0.4966, 0.9962, 0.6069], ["Ga", 0.6703, 0.3287, 0.6035], ["Ga", 0.8381, 0.6735, 0.6057], ["Ga", 0.8382, 0.1683, 0.6064], ["N", 0.1716, 0.6645, 0.5936], ["N", 0.3324, 0.0011, 0.5932], ["N", 0.1702, 0.1696, 0.5941], ["N", 0.3362, 0.4995, 0.5955], ["N", 0.4969, 0.8279, 0.5937], ["N", 0.5067, 0.3371, 0.5921], ["N", 0.6712, 0.6728, 0.5922], ["N", 0.839, 0.0016, 0.5939], ["N", 0.6669, 0.1592, 0.5918], ["N", 0.8378, 0.5033, 0.5936], ["N", 0.0044, 0.8375, 0.5916], ["N", 0.0055, 0.3336, 0.593], ["Ga", 0.1678, 0.6658, 0.5512], ["Ga", 0.3334, 0.0005, 0.5509], ["Ga", 0.1669, 0.1673, 0.5516], ["Ga", 0.3331, 0.5001, 0.5521], ["Ga", 0.4989, 0.8318, 0.5514], ["Ga", 0.5004, 0.3339, 0.5504], ["Ga", 0.667, 0.6676, 0.5506], ["Ga", 0.8342, 0.9999, 0.5513], ["Ga", 0.6666, 0.1649, 0.5502], ["Ga", 0.8347, 0.5013, 0.5509], ["Ga", 0.0005, 0.8345, 0.5503], ["Ga", 0.0013, 0.3331, 0.5511], ["N", 0.0, 0.5, 0.537], ["N", 0.1667, 0.8333, 0.537], ["N", 0.0, 0.0, 0.537], ["N", 0.1667, 0.3333, 0.537], ["N", 0.3333, 0.6667, 0.537], ["N", 0.3333, 0.1667, 0.537], ["N", 0.5, 0.5, 0.537], ["N", 0.6667, 0.8333, 0.537], ["N", 0.5, 0.0, 0.537], ["N", 0.6667, 0.3333, 0.537], ["N", 0.8333, 0.6667, 0.537], ["N", 0.8333, 0.1667, 0.537], ["Ga", 0.0, 0.5, 0.4946], ["Ga", 0.1667, 0.8333, 0.4946], ["Ga", 0.0, 0.0, 0.4946], ["Ga", 0.1667, 0.3333, 0.4946], ["Ga", 0.3333, 0.6667, 0.4946], ["Ga", 0.3333, 0.1667, 0.4946], ["Ga", 0.5, 0.5, 0.4946], ["Ga", 0.6667, 0.8333, 0.4946], ["Ga", 0.5, 0.0, 0.4946], ["Ga", 0.6667, 0.3333, 0.4946], ["Ga", 0.8333, 0.6667, 0.4946], ["Ga", 0.8333, 0.1667, 0.4946], ["N", 0.1667, 0.6667, 0.4808], ["N", 0.3333, 1.0, 0.4808], ["N", 0.1667, 0.1667, 0.4808], ["N", 0.3333, 0.5, 0.4808], ["N", 0.5, 0.8333, 0.4808], ["N", 0.5, 0.3333, 0.4808], ["N", 0.6667, 0.6667, 0.4808], ["N", 0.8333, 1.0, 0.4808], ["N", 0.6667, 0.1667, 0.4808], ["N", 0.8333, 0.5, 0.4808], ["N", 0.0, 0.8333, 0.4808], ["N", 1.0, 0.3333, 0.4808], ["Ga", 0.1667, 0.6667, 0.4385], ["Ga", 0.3333, 1.0, 0.4385], ["Ga", 0.1667, 0.1667, 0.4385], ["Ga", 0.3333, 0.5, 0.4385], ["Ga", 0.5, 0.8333, 0.4385], ["Ga", 0.5, 0.3333, 0.4385], ["Ga", 0.6667, 0.6667, 0.4385], ["Ga", 0.8333, 1.0, 0.4385], ["Ga", 0.6667, 0.1667, 0.4385], ["Ga", 0.8333, 0.5, 0.4385], ["Ga", 0.0, 0.8333, 0.4385], ["Ga", 1.0, 0.3333, 0.4385], ["N", 0.0, 0.5, 0.4246], ["N", 0.1667, 0.8333, 0.4246], ["N", 0.0, 0.0, 0.4246], ["N", 0.1667, 0.3333, 0.4246], ["N", 0.3333, 0.6667, 0.4246], ["N", 0.3333, 0.1667, 0.4246], ["N", 0.5, 0.5, 0.4246], ["N", 0.6667, 0.8333, 0.4246], ["N", 0.5, 0.0, 0.4246], ["N", 0.6667, 0.3333, 0.4246], ["N", 0.8333, 0.6667, 0.4246], ["N", 0.8333, 0.1667, 0.4246], ["Ga", 0.0, 0.5, 0.3823], ["Ga", 0.1667, 0.8333, 0.3823], ["Ga", 0.0, 0.0, 0.3823], ["Ga", 0.1667, 0.3333, 0.3823], ["Ga", 0.3333, 0.6667, 0.3823], ["Ga", 0.3333, 0.1667, 0.3823], ["Ga", 0.5, 0.5, 0.3823], ["Ga", 0.6667, 0.8333, 0.3823], ["Ga", 0.5, 0.0, 0.3823], ["Ga", 0.6667, 0.3333, 0.3823], ["Ga", 0.8333, 0.6667, 0.3823], ["Ga", 0.8333, 0.1667, 0.3823], ["N", 0.1667, 0.6667, 0.3684], ["N", 0.3333, 1.0, 0.3684], ["N", 0.1667, 0.1667, 0.3684], ["N", 0.3333, 0.5, 0.3684], ["N", 0.5, 0.8333, 0.3684], ["N", 0.5, 0.3333, 0.3684], ["N", 0.6667, 0.6667, 0.3684], ["N", 0.8333, 1.0, 0.3684], ["N", 0.6667, 0.1667, 0.3684], ["N", 0.8333, 0.5, 0.3684], ["N", 0.0, 0.8333, 0.3684], ["N", 1.0, 0.3333, 0.3684], ["H", 0.3333, 1.0, 0.3464], ["H", 0.1667, 0.1667, 0.3464], ["H", 0.3333, 0.5, 0.3464], ["H", 0.5, 0.8333, 0.3464], ["H", 0.6667, 0.6667, 0.3464], ["H", 0.6667, 0.1667, 0.3464], ["H", 0.8333, 0.5, 0.3464], ["H", 0.0, 0.8333, 0.3464], ["H", 1.0, 0.3333, 0.3464], ["Ga", 0.994, 0.4942, 0.998], ["Ga", 0.165, 0.8319, 0.9993], ["Ga", 1.0, 0.9988, 0.0007], ["Ga", 0.1707, 0.3345, 0.9996], ["Ga", 0.3284, 0.6651, 0.0011], ["Ga", 0.3302, 0.1649, 0.0075], ["Ga", 0.4963, 0.5026, 0.0005], ["Ga", 0.6605, 0.8319, 1.0], ["Ga", 0.5019, 0.0068, 0.0009], ["Ga", 0.6668, 0.3387, 0.9999], ["Ga", 0.8329, 0.6694, 0.0011], ["Ga", 0.8315, 0.1625, 0.9977], ["N", 0.1585, 0.6618, 0.0135], ["N", 0.3314, 0.9987, 0.0149], ["N", 0.1648, 0.1666, 0.0153], ["N", 0.3325, 0.5007, 0.0148], ["N", 0.4959, 0.8358, 0.0143], ["N", 0.4978, 0.3344, 0.014], ["N", 0.6645, 0.6676, 0.0141], ["N", 0.8304, 0.9982, 0.0133], ["N", 0.6721, 0.1736, 0.0131], ["N", 0.8322, 0.5017, 0.0139], ["N", 0.9997, 0.8326, 0.0143], ["N", 0.9987, 0.3284, 0.0123], ["Ga", 0.165, 0.6655, 0.0557], ["Ga", 0.3329, 0.998, 0.0572], ["Ga", 0.1648, 0.1669, 0.0573], ["Ga", 0.3333, 0.5, 0.0565], ["Ga", 0.4996, 0.8333, 0.0562], ["Ga", 0.5015, 0.3351, 0.0569], ["Ga", 0.6668, 0.6674, 0.0562], ["Ga", 0.8328, 0.0, 0.0557], ["Ga", 0.6685, 0.1677, 0.0558], ["Ga", 0.8341, 0.5004, 0.056], ["Ga", 0.0002, 0.833, 0.0562], ["Ga", 0.9996, 0.3328, 0.0552], ["N", 0.0, 0.5, 0.07], ["N", 0.1667, 0.8333, 0.07], ["N", 0.0, 0.0, 0.07], ["N", 0.1667, 0.3333, 0.07], ["N", 0.3333, 0.6667, 0.07], ["N", 0.3333, 0.1667, 0.07], ["N", 0.5, 0.5, 0.07], ["N", 0.6667, 0.8333, 0.07], ["N", 0.5, 0.0, 0.07], ["N", 0.6667, 0.3333, 0.07], ["N", 0.8333, 0.6667, 0.07], ["N", 0.8333, 0.1667, 0.07], ["Ga", 0.0, 0.5, 0.1124], ["Ga", 0.1667, 0.8333, 0.1124], ["Ga", 0.0, 0.0, 0.1124], ["Ga", 0.1667, 0.3333, 0.1124], ["Ga", 0.3333, 0.6667, 0.1124], ["Ga", 0.3333, 0.1667, 0.1124], ["Ga", 0.5, 0.5, 0.1124], ["Ga", 0.6667, 0.8333, 0.1124], ["Ga", 0.5, 0.0, 0.1124], ["Ga", 0.6667, 0.3333, 0.1124], ["Ga", 0.8333, 0.6667, 0.1124], ["Ga", 0.8333, 0.1667, 0.1124], ["N", 0.1667, 0.6667, 0.1262], ["N", 0.3333, 1.0, 0.1262], ["N", 0.1667, 0.1667, 0.1262], ["N", 0.3333, 0.5, 0.1262], ["N", 0.5, 0.8333, 0.1262], ["N", 0.5, 0.3333, 0.1262], ["N", 0.6667, 0.6667, 0.1262], ["N", 0.8333, 1.0, 0.1262], ["N", 0.6667, 0.1667, 0.1262], ["N", 0.8333, 0.5, 0.1262], ["N", 0.0, 0.8333, 0.1262], ["N", 1.0, 0.3333, 0.1262], ["Ga", 0.1667, 0.6667, 0.1686], ["Ga", 0.3333, 1.0, 0.1686], ["Ga", 0.1667, 0.1667, 0.1686], ["Ga", 0.3333, 0.5, 0.1686], ["Ga", 0.5, 0.8333, 0.1686], ["Ga", 0.5, 0.3333, 0.1686], ["Ga", 0.6667, 0.6667, 0.1686], ["Ga", 0.8333, 1.0, 0.1686], ["Ga", 0.6667, 0.1667, 0.1686], ["Ga", 0.8333, 0.5, 0.1686], ["Ga", 0.0, 0.8333, 0.1686], ["Ga", 1.0, 0.3333, 0.1686], ["N", 0.0, 0.5, 0.1824], ["N", 0.1667, 0.8333, 0.1824], ["N", 0.0, 0.0, 0.1824], ["N", 0.1667, 0.3333, 0.1824], ["N", 0.3333, 0.6667, 0.1824], ["N", 0.3333, 0.1667, 0.1824], ["N", 0.5, 0.5, 0.1824], ["N", 0.6667, 0.8333, 0.1824], ["N", 0.5, 0.0, 0.1824], ["N", 0.6667, 0.3333, 0.1824], ["N", 0.8333, 0.6667, 0.1824], ["N", 0.8333, 0.1667, 0.1824], ["Ga", 0.0, 0.5, 0.2248], ["Ga", 0.1667, 0.8333, 0.2248], ["Ga", 0.0, 0.0, 0.2248], ["Ga", 0.1667, 0.3333, 0.2248], ["Ga", 0.3333, 0.6667, 0.2248], ["Ga", 0.3333, 0.1667, 0.2248], ["Ga", 0.5, 0.5, 0.2248], ["Ga", 0.6667, 0.8333, 0.2248], ["Ga", 0.5, 0.0, 0.2248], ["Ga", 0.6667, 0.3333, 0.2248], ["Ga", 0.8333, 0.6667, 0.2248], ["Ga", 0.8333, 0.1667, 0.2248], ["N", 0.1667, 0.6667, 0.2386], ["N", 0.3333, 1.0, 0.2386], ["N", 0.1667, 0.1667, 0.2386], ["N", 0.3333, 0.5, 0.2386], ["N", 0.5, 0.8333, 0.2386], ["N", 0.5, 0.3333, 0.2386], ["N", 0.6667, 0.6667, 0.2386], ["N", 0.8333, 1.0, 0.2386], ["N", 0.6667, 0.1667, 0.2386], ["N", 0.8333, 0.5, 0.2386], ["N", 0.0, 0.8333, 0.2386], ["N", 1.0, 0.3333, 0.2386], ["H", 0.3333, 1.0, 0.2607], ["H", 0.1667, 0.1667, 0.2607], ["H", 0.3333, 0.5, 0.2607], ["H", 0.5, 0.8333, 0.2607], ["H", 0.6667, 0.6667, 0.2607], ["H", 0.6667, 0.1667, 0.2607], ["H", 0.8333, 0.5, 0.2607], ["H", 0.0, 0.8333, 0.2607], ["H", 1.0, 0.3333, 0.2607], ["O", 0.564, 0.6486, 0.8647], ["O", 0.6649, 0.5333, 0.9098], ["O", 0.6129, 0.747, 0.7162], ["Y", 0.5123, 0.1371, 0.7299], ["Ge", 0.1768, 0.6226, 0.8224], ["Y", 0.0236, 0.8525, 0.932], ["O", 0.2066, 0.7888, 0.8332], ["O", 0.3473, 0.4221, 0.8881], ["Y", 0.11, 0.555, 0.744], ["O", 0.0, 0.4676, 0.6465], ["O", 0.8268, 0.3481, 0.9019], ["O", 0.5945, 0.2793, 0.8361], ["Ge", 0.2326, 0.8782, 0.7505], ["Ge", 0.3937, 0.0536, 0.8799], ["O", 0.9049, 0.8093, 0.816], ["O", 0.1224, 0.1795, 0.7229], ["O", 0.6759, 0.296, 0.6429], ["Y", 0.4976, 0.3449, 0.7979], ["O", 0.5045, 0.2043, 0.8994], ["O", 0.5105, 0.5148, 0.9603], ["O", 0.934, 0.3226, 0.7545], ["O", 0.2733, 0.0744, 0.8584], ["O", 0.0384, 0.0046, 0.6484], ["O", 0.2735, 0.0498, 0.7421], ["Y", 0.5363, 0.0797, 0.811], ["O", 0.372, 0.212, 0.6455], ["O", 0.9306, 0.4291, 0.9609], ["Ge", 0.9729, 0.461, 0.9237], ["Ge", 0.8368, 0.5896, 0.707], ["Ge", 0.7389, 0.8864, 0.7357], ["O", 0.6662, 0.8592, 0.6468], ["O", 0.9056, 0.7672, 0.6962], ["O", 0.4052, 0.9305, 0.7651], ["Y", 0.6556, 0.1991, 0.9308], ["O", 0.1996, 0.3292, 0.9611], ["O", 0.814, 0.1257, 0.9552], ["Y", 0.5528, 0.3996, 0.8725], ["Y", 0.1586, 0.9601, 0.8139], ["Ge", 0.2471, 0.4824, 0.6735], ["O", 0.7631, 0.5405, 0.8553], ["O", 0.6498, 0.364, 0.96], ["O", 0.0189, 0.0078, 0.9621], ["Y", 0.8513, 0.667, 0.7782], ["Y", 0.2271, 0.1611, 0.68], ["Ge", 0.0211, 0.8445, 0.663], ["O", 0.4904, 0.9742, 0.7037], ["O", 0.3514, 0.7018, 0.9019], ["O", 0.6263, 0.5377, 0.7735], ["O", 0.8223, 0.6685, 0.9604], ["O", 0.4182, 0.4128, 0.8332], ["O", 0.5526, 0.5322, 0.6453], ["O", 0.1815, 0.8474, 0.9603], ["O", 0.3484, 0.3218, 0.7619], ["Y", 0.9564, 0.2329, 0.7142], ["Y", 0.658, 0.022, 0.6723], ["O", 0.2831, 0.9166, 0.903], ["O", 0.4703, 0.9668, 0.6458], ["Y", 0.3728, 0.847, 0.9386], ["O", 0.8141, 0.4846, 0.6776], ["O", 0.7495, 0.9136, 0.8449], ["O", 0.0947, 0.4068, 0.9164], ["O", 0.6564, 0.5344, 0.7084], ["Y", 0.8035, 0.7509, 0.859], ["Y", 0.0337, 0.1794, 0.9333], ["O", 0.9132, 0.5755, 0.7386], ["Ge", 0.2023, 0.1602, 0.7539], ["Y", 0.1774, 0.7054, 0.8801], ["Y", 0.8251, 0.3922, 0.8453], ["Ge", 0.8386, 0.3443, 0.661], ["O", 0.1418, 0.0992, 0.9083], ["O", 0.3735, 0.4697, 0.694], ["O", 0.125, 0.7848, 0.6441], ["O", 0.7775, 0.2446, 0.6949], ["Y", 0.5611, 0.3698, 0.6696], ["Y", 0.874, 0.994, 0.8063], ["O", 0.858, 0.4718, 0.7984], ["O", 0.4017, 0.6594, 0.758], ["O", 0.3241, 0.6281, 0.8434], ["O", 0.6266, 0.8257, 0.9606], ["Ge", 0.3881, 0.5195, 0.8562], ["O", 0.2124, 0.7605, 0.7235], ["O", 0.8548, 0.728, 0.6441], ["O", 0.6579, 0.9498, 0.7608], ["O", 0.1027, 0.805, 0.7761], ["O", 0.0138, 0.85, 0.8812], ["O", 0.1219, 0.4551, 0.7021], ["O", 0.3156, 0.6557, 0.9621], ["O", 0.1592, 0.5634, 0.7885], ["Ge", 0.8151, 0.3135, 0.781], ["O", 0.1762, 0.3298, 0.6514], ["O", 0.4858, 0.0024, 0.8575], ["O", 0.852, 0.9474, 0.9154], ["O", 0.6052, 0.9765, 0.9128], ["O", 0.0918, 0.0845, 0.7833], ["Ge", 0.4846, 0.8236, 0.7725], ["O", 0.0461, 0.0672, 0.842], ["Y", 0.323, 0.5137, 0.9299], ["Y", 0.4859, 0.5288, 0.737], ["Ge", 0.6652, 0.5246, 0.9461], ["O", 0.637, 0.2408, 0.7704], ["O", 0.4358, 0.2393, 0.7039], ["Ge", 0.7221, 0.9523, 0.935], ["O", 0.508, 0.042, 0.9623], ["O", 0.0307, 0.6368, 0.9156], ["O", 0.3654, 0.1101, 0.8001], ["O", 0.5101, 0.8594, 0.8098], ["O", 0.3087, 0.6425, 0.6536], ["O", 0.0539, 0.5216, 0.8494], ["O", 0.1745, 0.9445, 0.6864], ["Ge", 0.1066, 0.0343, 0.8737], ["Y", 0.3035, 0.8433, 0.6764], ["O", 0.8354, 0.8563, 0.7615], ["Y", 0.544, 0.8397, 0.8595], ["Y", 0.6808, 0.7092, 0.6726], ["O", 0.7969, 0.2004, 0.8104], ["O", 0.8131, 0.0111, 0.7082], ["O", 0.8392, 0.1838, 0.6465]]}, "structure_after_r2scan": {"lattice_angstrom": [[9.567, 5.524, 0.0], [-9.567, 5.524, 0.0], [0.0, 0.0, 46.221]], "sites_fractional": [["Ga", 0.0024, 0.4988, 0.6073], ["Ga", 0.1636, 0.8289, 0.605], ["Ga", 0.0038, 0.0, 0.6079], ["Ga", 0.1665, 0.3313, 0.6095], ["Ga", 0.3325, 0.6623, 0.6101], ["Ga", 0.3381, 0.1711, 0.6073], ["Ga", 0.5079, 0.5034, 0.6066], ["Ga", 0.6672, 0.8364, 0.6073], ["Ga", 0.4948, 0.995, 0.6069], ["Ga", 0.6686, 0.3281, 0.6035], ["Ga", 0.8361, 0.6723, 0.6057], ["Ga", 0.8361, 0.1672, 0.6064], ["N", 0.17, 0.6634, 0.5935], ["N", 0.3307, 0.0, 0.5933], ["N", 0.1685, 0.1686, 0.5941], ["N", 0.3347, 0.4982, 0.5953], ["N", 0.4956, 0.827, 0.5937], ["N", 0.5049, 0.3358, 0.5921], ["N", 0.6696, 0.6721, 0.5922], ["N", 0.8374, 0.0008, 0.5939], ["N", 0.6651, 0.1585, 0.5918], ["N", 0.8364, 0.5026, 0.5934], ["N", 0.0026, 0.8365, 0.5916], ["N", 0.0037, 0.3327, 0.5929], ["Ga", 0.1677, 0.6658, 0.5512], ["Ga", 0.3332, 0.0006, 0.5511], ["Ga", 0.1667, 0.1672, 0.5516], ["Ga", 0.333, 0.4999, 0.5521], ["Ga", 0.4989, 0.8317, 0.5515], ["Ga", 0.5002, 0.3338, 0.5505], ["Ga", 0.667, 0.6677, 0.5507], ["Ga", 0.8341, 0.9999, 0.5514], ["Ga", 0.6663, 0.1646, 0.5503], ["Ga", 0.8345, 0.5012, 0.5509], ["Ga", 0.0004, 0.8344, 0.5503], ["Ga", 0.001, 0.3331, 0.5511], ["N", 0.0, 0.5, 0.537], ["N", 0.1667, 0.8333, 0.537], ["N", 0.0, 0.0, 0.537], ["N", 0.1667, 0.3333, 0.537], ["N", 0.3333, 0.6667, 0.537], ["N", 0.3333, 0.1667, 0.537], ["N", 0.5, 0.5, 0.537], ["N", 0.6667, 0.8333, 0.537], ["N", 0.5, 0.0, 0.537], ["N", 0.6667, 0.3333, 0.537], ["N", 0.8333, 0.6667, 0.537], ["N", 0.8333, 0.1667, 0.537], ["Ga", 0.0, 0.5, 0.4946], ["Ga", 0.1667, 0.8333, 0.4946], ["Ga", 0.0, 0.0, 0.4946], ["Ga", 0.1667, 0.3333, 0.4946], ["Ga", 0.3333, 0.6667, 0.4946], ["Ga", 0.3333, 0.1667, 0.4946], ["Ga", 0.5, 0.5, 0.4946], ["Ga", 0.6667, 0.8333, 0.4946], ["Ga", 0.5, 0.0, 0.4946], ["Ga", 0.6667, 0.3333, 0.4946], ["Ga", 0.8333, 0.6667, 0.4946], ["Ga", 0.8333, 0.1667, 0.4946], ["N", 0.1667, 0.6667, 0.4808], ["N", 0.3333, 1.0, 0.4808], ["N", 0.1667, 0.1667, 0.4808], ["N", 0.3333, 0.5, 0.4808], ["N", 0.5, 0.8333, 0.4808], ["N", 0.5, 0.3333, 0.4808], ["N", 0.6667, 0.6667, 0.4808], ["N", 0.8333, 1.0, 0.4808], ["N", 0.6667, 0.1667, 0.4808], ["N", 0.8333, 0.5, 0.4808], ["N", 0.0, 0.8333, 0.4808], ["N", 1.0, 0.3333, 0.4808], ["Ga", 0.1667, 0.6667, 0.4385], ["Ga", 0.3333, 1.0, 0.4385], ["Ga", 0.1667, 0.1667, 0.4385], ["Ga", 0.3333, 0.5, 0.4385], ["Ga", 0.5, 0.8333, 0.4385], ["Ga", 0.5, 0.3333, 0.4385], ["Ga", 0.6667, 0.6667, 0.4385], ["Ga", 0.8333, 1.0, 0.4385], ["Ga", 0.6667, 0.1667, 0.4385], ["Ga", 0.8333, 0.5, 0.4385], ["Ga", 0.0, 0.8333, 0.4385], ["Ga", 1.0, 0.3333, 0.4385], ["N", 0.0, 0.5, 0.4246], ["N", 0.1667, 0.8333, 0.4246], ["N", 0.0, 0.0, 0.4246], ["N", 0.1667, 0.3333, 0.4246], ["N", 0.3333, 0.6667, 0.4246], ["N", 0.3333, 0.1667, 0.4246], ["N", 0.5, 0.5, 0.4246], ["N", 0.6667, 0.8333, 0.4246], ["N", 0.5, 0.0, 0.4246], ["N", 0.6667, 0.3333, 0.4246], ["N", 0.8333, 0.6667, 0.4246], ["N", 0.8333, 0.1667, 0.4246], ["Ga", 0.0, 0.5, 0.3823], ["Ga", 0.1667, 0.8333, 0.3823], ["Ga", 0.0, 0.0, 0.3823], ["Ga", 0.1667, 0.3333, 0.3823], ["Ga", 0.3333, 0.6667, 0.3823], ["Ga", 0.3333, 0.1667, 0.3823], ["Ga", 0.5, 0.5, 0.3823], ["Ga", 0.6667, 0.8333, 0.3823], ["Ga", 0.5, 0.0, 0.3823], ["Ga", 0.6667, 0.3333, 0.3823], ["Ga", 0.8333, 0.6667, 0.3823], ["Ga", 0.8333, 0.1667, 0.3823], ["N", 0.1667, 0.6667, 0.3684], ["N", 0.3333, 1.0, 0.3684], ["N", 0.1667, 0.1667, 0.3684], ["N", 0.3333, 0.5, 0.3684], ["N", 0.5, 0.8333, 0.3684], ["N", 0.5, 0.3333, 0.3684], ["N", 0.6667, 0.6667, 0.3684], ["N", 0.8333, 1.0, 0.3684], ["N", 0.6667, 0.1667, 0.3684], ["N", 0.8333, 0.5, 0.3684], ["N", 0.0, 0.8333, 0.3684], ["N", 1.0, 0.3333, 0.3684], ["H", 0.3333, 1.0, 0.3464], ["H", 0.1667, 0.1667, 0.3464], ["H", 0.3333, 0.5, 0.3464], ["H", 0.5, 0.8333, 0.3464], ["H", 0.6667, 0.6667, 0.3464], ["H", 0.6667, 0.1667, 0.3464], ["H", 0.8333, 0.5, 0.3464], ["H", 0.0, 0.8333, 0.3464], ["H", 1.0, 0.3333, 0.3464], ["Ga", 0.9943, 0.4945, 0.9982], ["Ga", 0.1658, 0.8325, 0.9994], ["Ga", 0.9999, 0.9992, 0.0004], ["Ga", 0.1714, 0.3351, 0.9994], ["Ga", 0.3288, 0.6655, 0.0008], ["Ga", 0.3306, 0.1657, 0.0068], ["Ga", 0.4967, 0.5033, 0.0002], ["Ga", 0.6609, 0.8328, 0.9997], ["Ga", 0.5021, 0.008, 0.001], ["Ga", 0.6674, 0.34, 0.9997], ["Ga", 0.8336, 0.6702, 0.0007], ["Ga", 0.8325, 0.1638, 0.9975], ["N", 0.1591, 0.6622, 0.0135], ["N", 0.3317, 0.9998, 0.015], ["N", 0.1653, 0.167, 0.0151], ["N", 0.3333, 0.5015, 0.0146], ["N", 0.4964, 0.8366, 0.0141], ["N", 0.4983, 0.3352, 0.0139], ["N", 0.6651, 0.6685, 0.0139], ["N", 0.8305, 0.999, 0.0132], ["N", 0.6728, 0.175, 0.013], ["N", 0.8327, 0.5028, 0.0139], ["N", 0.0002, 0.8333, 0.0141], ["N", 0.9997, 0.3292, 0.0124], ["Ga", 0.1649, 0.6654, 0.0557], ["Ga", 0.3329, 0.9983, 0.0571], ["Ga", 0.165, 0.1669, 0.0571], ["Ga", 0.3332, 0.5002, 0.0564], ["Ga", 0.4996, 0.8334, 0.056], ["Ga", 0.5014, 0.3351, 0.0568], ["Ga", 0.6669, 0.6675, 0.056], ["Ga", 0.8326, 0.0001, 0.0556], ["Ga", 0.6687, 0.1683, 0.0557], ["Ga", 0.8341, 0.5008, 0.0559], ["Ga", 0.0001, 0.8331, 0.0561], ["Ga", 0.9996, 0.3326, 0.0551], ["N", 0.0, 0.5, 0.07], ["N", 0.1667, 0.8333, 0.07], ["N", 0.0, 0.0, 0.07], ["N", 0.1667, 0.3333, 0.07], ["N", 0.3333, 0.6667, 0.07], ["N", 0.3333, 0.1667, 0.07], ["N", 0.5, 0.5, 0.07], ["N", 0.6667, 0.8333, 0.07], ["N", 0.5, 0.0, 0.07], ["N", 0.6667, 0.3333, 0.07], ["N", 0.8333, 0.6667, 0.07], ["N", 0.8333, 0.1667, 0.07], ["Ga", 0.0, 0.5, 0.1124], ["Ga", 0.1667, 0.8333, 0.1124], ["Ga", 0.0, 0.0, 0.1124], ["Ga", 0.1667, 0.3333, 0.1124], ["Ga", 0.3333, 0.6667, 0.1124], ["Ga", 0.3333, 0.1667, 0.1124], ["Ga", 0.5, 0.5, 0.1124], ["Ga", 0.6667, 0.8333, 0.1124], ["Ga", 0.5, 0.0, 0.1124], ["Ga", 0.6667, 0.3333, 0.1124], ["Ga", 0.8333, 0.6667, 0.1124], ["Ga", 0.8333, 0.1667, 0.1124], ["N", 0.1667, 0.6667, 0.1262], ["N", 0.3333, 1.0, 0.1262], ["N", 0.1667, 0.1667, 0.1262], ["N", 0.3333, 0.5, 0.1262], ["N", 0.5, 0.8333, 0.1262], ["N", 0.5, 0.3333, 0.1262], ["N", 0.6667, 0.6667, 0.1262], ["N", 0.8333, 1.0, 0.1262], ["N", 0.6667, 0.1667, 0.1262], ["N", 0.8333, 0.5, 0.1262], ["N", 0.0, 0.8333, 0.1262], ["N", 1.0, 0.3333, 0.1262], ["Ga", 0.1667, 0.6667, 0.1686], ["Ga", 0.3333, 1.0, 0.1686], ["Ga", 0.1667, 0.1667, 0.1686], ["Ga", 0.3333, 0.5, 0.1686], ["Ga", 0.5, 0.8333, 0.1686], ["Ga", 0.5, 0.3333, 0.1686], ["Ga", 0.6667, 0.6667, 0.1686], ["Ga", 0.8333, 1.0, 0.1686], ["Ga", 0.6667, 0.1667, 0.1686], ["Ga", 0.8333, 0.5, 0.1686], ["Ga", 0.0, 0.8333, 0.1686], ["Ga", 1.0, 0.3333, 0.1686], ["N", 0.0, 0.5, 0.1824], ["N", 0.1667, 0.8333, 0.1824], ["N", 0.0, 0.0, 0.1824], ["N", 0.1667, 0.3333, 0.1824], ["N", 0.3333, 0.6667, 0.1824], ["N", 0.3333, 0.1667, 0.1824], ["N", 0.5, 0.5, 0.1824], ["N", 0.6667, 0.8333, 0.1824], ["N", 0.5, 0.0, 0.1824], ["N", 0.6667, 0.3333, 0.1824], ["N", 0.8333, 0.6667, 0.1824], ["N", 0.8333, 0.1667, 0.1824], ["Ga", 0.0, 0.5, 0.2248], ["Ga", 0.1667, 0.8333, 0.2248], ["Ga", 0.0, 0.0, 0.2248], ["Ga", 0.1667, 0.3333, 0.2248], ["Ga", 0.3333, 0.6667, 0.2248], ["Ga", 0.3333, 0.1667, 0.2248], ["Ga", 0.5, 0.5, 0.2248], ["Ga", 0.6667, 0.8333, 0.2248], ["Ga", 0.5, 0.0, 0.2248], ["Ga", 0.6667, 0.3333, 0.2248], ["Ga", 0.8333, 0.6667, 0.2248], ["Ga", 0.8333, 0.1667, 0.2248], ["N", 0.1667, 0.6667, 0.2386], ["N", 0.3333, 1.0, 0.2386], ["N", 0.1667, 0.1667, 0.2386], ["N", 0.3333, 0.5, 0.2386], ["N", 0.5, 0.8333, 0.2386], ["N", 0.5, 0.3333, 0.2386], ["N", 0.6667, 0.6667, 0.2386], ["N", 0.8333, 1.0, 0.2386], ["N", 0.6667, 0.1667, 0.2386], ["N", 0.8333, 0.5, 0.2386], ["N", 0.0, 0.8333, 0.2386], ["N", 1.0, 0.3333, 0.2386], ["H", 0.3333, 1.0, 0.2607], ["H", 0.1667, 0.1667, 0.2607], ["H", 0.3333, 0.5, 0.2607], ["H", 0.5, 0.8333, 0.2607], ["H", 0.6667, 0.6667, 0.2607], ["H", 0.6667, 0.1667, 0.2607], ["H", 0.8333, 0.5, 0.2607], ["H", 0.0, 0.8333, 0.2607], ["H", 1.0, 0.3333, 0.2607], ["O", 0.5542, 0.6368, 0.8635], ["O", 0.6632, 0.5357, 0.9093], ["O", 0.606, 0.7402, 0.7162], ["Y", 0.4981, 0.1283, 0.731], ["Ge", 0.1661, 0.6144, 0.8231], ["Y", 0.0276, 0.8521, 0.9323], ["O", 0.1991, 0.7821, 0.8335], ["O", 0.3399, 0.4144, 0.8888], ["Y", 0.1067, 0.5511, 0.7444], ["O", 0.9965, 0.4646, 0.6463], ["O", 0.8241, 0.3481, 0.9026], ["O", 0.585, 0.2705, 0.8365], ["Ge", 0.2176, 0.8702, 0.7502], ["Ge", 0.3914, 0.0492, 0.88], ["O", 0.8982, 0.8039, 0.8166], ["O", 0.1151, 0.1757, 0.7232], ["O", 0.6737, 0.2973, 0.6428], ["Y", 0.4909, 0.3386, 0.798], ["O", 0.5037, 0.2007, 0.8991], ["O", 0.5108, 0.5168, 0.96], ["O", 0.9266, 0.3188, 0.7547], ["O", 0.2703, 0.0693, 0.8587], ["O", 0.0345, 0.002, 0.6482], ["O", 0.2591, 0.0413, 0.7416], ["Y", 0.5283, 0.072, 0.811], ["O", 0.368, 0.2098, 0.6456], ["O", 0.9302, 0.4286, 0.9613], ["Ge", 0.971, 0.4592, 0.9243], ["Ge", 0.832, 0.5864, 0.7076], ["Ge", 0.7273, 0.88, 0.7365], ["O", 0.6635, 0.8566, 0.647], ["O", 0.9017, 0.7637, 0.6962], ["O", 0.3895, 0.9201, 0.7645], ["Y", 0.6532, 0.1995, 0.9312], ["O", 0.2008, 0.3287, 0.9609], ["O", 0.8162, 0.1283, 0.9553], ["Y", 0.5465, 0.3944, 0.8726], ["Y", 0.1515, 0.9543, 0.8141], ["Ge", 0.2418, 0.4786, 0.6734], ["O", 0.7532, 0.5338, 0.8542], ["O", 0.6502, 0.3666, 0.9597], ["O", 0.0184, 0.0063, 0.9618], ["Y", 0.8413, 0.6598, 0.7792], ["Y", 0.222, 0.1591, 0.6801], ["Ge", 0.0167, 0.8416, 0.6631], ["O", 0.4832, 0.9723, 0.7035], ["O", 0.3511, 0.7009, 0.9014], ["O", 0.6167, 0.5321, 0.7736], ["O", 0.8235, 0.6701, 0.96], ["O", 0.4047, 0.3975, 0.8338], ["O", 0.5521, 0.5285, 0.6452], ["O", 0.1833, 0.8462, 0.9604], ["O", 0.3428, 0.3142, 0.7618], ["Y", 0.9494, 0.2291, 0.7147], ["Y", 0.6525, 0.0187, 0.6727], ["O", 0.2804, 0.9137, 0.9035], ["O", 0.466, 0.9627, 0.6456], ["Y", 0.3761, 0.8477, 0.9384], ["O", 0.8133, 0.4843, 0.6779], ["O", 0.7373, 0.9026, 0.8445], ["O", 0.0931, 0.4061, 0.9164], ["O", 0.651, 0.5298, 0.7086], ["Y", 0.797, 0.7455, 0.8596], ["Y", 0.0351, 0.178, 0.933], ["O", 0.9063, 0.5711, 0.7393], ["Ge", 0.1936, 0.1545, 0.7542], ["Y", 0.1724, 0.7021, 0.8806], ["Y", 0.8161, 0.3849, 0.8457], ["Ge", 0.8352, 0.3428, 0.6613], ["O", 0.1408, 0.0936, 0.9086], ["O", 0.3689, 0.4644, 0.6933], ["O", 0.1213, 0.7831, 0.6438], ["O", 0.774, 0.2421, 0.6947], ["Y", 0.5567, 0.3654, 0.6702], ["Y", 0.8673, 0.9874, 0.8069], ["O", 0.8479, 0.464, 0.7988], ["O", 0.3824, 0.65, 0.7558], ["O", 0.3119, 0.6136, 0.8432], ["O", 0.6295, 0.8273, 0.9603], ["Ge", 0.3772, 0.5068, 0.8563], ["O", 0.1982, 0.7543, 0.7229], ["O", 0.8514, 0.7264, 0.6439], ["O", 0.6391, 0.9381, 0.7606], ["O", 0.091, 0.7986, 0.7765], ["O", 0.0104, 0.843, 0.8816], ["O", 0.117, 0.4509, 0.702], ["O", 0.3164, 0.656, 0.9619], ["O", 0.1486, 0.5543, 0.7893], ["Ge", 0.8071, 0.3067, 0.7814], ["O", 0.1713, 0.3271, 0.651], ["O", 0.4784, 0.9932, 0.8574], ["O", 0.8515, 0.9538, 0.9144], ["O", 0.6035, 0.9804, 0.9138], ["O", 0.084, 0.0785, 0.7837], ["Ge", 0.4665, 0.8117, 0.772], ["O", 0.0394, 0.0585, 0.8428], ["Y", 0.3223, 0.5129, 0.9298], ["Y", 0.4775, 0.5216, 0.7368], ["Ge", 0.6656, 0.5271, 0.9458], ["O", 0.6293, 0.2342, 0.7706], ["O", 0.4287, 0.2343, 0.7043], ["Ge", 0.7231, 0.9565, 0.935], ["O", 0.5055, 0.0434, 0.9626], ["O", 0.0282, 0.6348, 0.9162], ["O", 0.3587, 0.103, 0.7994], ["O", 0.4908, 0.8456, 0.8093], ["O", 0.3046, 0.6385, 0.6533], ["O", 0.0431, 0.5174, 0.8503], ["O", 0.1712, 0.943, 0.6859], ["Ge", 0.1034, 0.0272, 0.8741], ["Y", 0.2979, 0.8393, 0.6765], ["O", 0.8238, 0.8508, 0.7625], ["Y", 0.5299, 0.8248, 0.8577], ["Y", 0.6772, 0.7055, 0.6727], ["O", 0.7877, 0.1902, 0.8101], ["O", 0.8028, 0.0075, 0.7095], ["O", 0.8324, 0.1806, 0.6463]]}, "definitions": "The barrier for holes is the channel's valence edge less the insulator's, and that for electrons is the insulator's conduction edge less the channel's. By our own rule, the glass's valence edge passes over one filled level for every 20 anions, which in oxides usually puts it 0.2 to 0.7 eV under the highest, and with nitrogen can put it further. Its conduction edge passes over up to as many empty levels that are spread over fewer than ten atoms.", "run_times": ["r²SCAN and HSE06 on the channel's crystal (4 atoms): 11 s on 16 vCPUs (Intel Xeon).", "melt, quench and vibrations of the glass with PET-MAD, 6 runs (108 atoms): 858 to 2,234 s each on 4 vCPUs (AMD EPYC, Intel Xeon).", "r²SCAN relaxation of the glass in the DFT code, 6 runs (108 atoms): 226 to 385 s each on 16 vCPUs (AMD EPYC, Intel Xeon).", "levels of the glass in the DFT code, once with HSE06 and twice with dielectric-dependent PBE0, 6 runs (108 atoms): 315 to 548 s each on 16 vCPUs (AMD EPYC).", "melt and quench of the insulator on the channel with PET-MAD, 10 runs (285 atoms): 666 to 1,454 s each on 16 vCPUs (AMD EPYC, Intel Xeon).", "r²SCAN relaxation of the stack in the DFT code, 10 runs (375 atoms): 498 to 761 s each on 16 vCPUs (AMD EPYC, Intel Xeon)."]}